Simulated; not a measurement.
{"formula": "HfPdAu", "space_group": "I4mm", "property": "relaxed structure and formation energy", "method": {"name": "r²SCAN", "program": "our DFT code", "known_error": "On alloys and other crystals with few anions or none in our tests, it missed measured formation enthalpies by 0.05 eV per atom and volumes by 1.5% on average. Its competing phases and elements may have used any of our builds. Put on one zero, their energies agreed within 0.13 meV per atom in nine of ten, but about one magnetic run in fifty ended in another state."}, "notes": ["A learned potential took the relaxation's first steps, and DFT finished it. No distortion of lower symmetry was looked for, except any that an order of spins or orbitals brings, so the crystal may be unstable against one.", "The values with spin–orbit coupling rest on a further run, with no atom moved. All the others leave it out. In our tests on six compounds, our DFT code and VASP differed by 0.01 eV per atom on average in the coupling's effect on the formation energy.", "The hull is built from a list of measured and predicted phases of these elements, in the same method. Most of those were relaxed by a learned potential and then loosely by DFT, which in a few left the potential's cell as it was.", "In our tests the cohesive energies of 22 transition metals missed by 0.4 eV per atom on average, and a compound carries its elements' errors in proportion.", "The states at the Fermi level are averaged over about 0.1 eV.", "The formation energy is relative to hcp Hf, fcc Pd (ferromagnetic in r²SCAN, unlike the real metal; the moments lower that metal by about 10 meV per Pd atom) and fcc Au.", "Our list of phases has no other structure of this formula, so none was compared."], "values": {"formation_energy_eV_per_atom": -0.808, "energy_above_hull_meV_per_atom": 0, "cohesive_energy_eV_per_atom": 5.44, "band_gap_eV": 0.0, "states_at_fermi_level_per_eV_per_atom": 0.33, "unenhanced_sommerfeld_coefficient_mJ_per_K2_per_mol_of_atoms": 0.79, "density_g_per_cm3": 15.21, "volume_Å3_per_atom": 17.53, "magnetic_order": "none", "formation_energy_with_spin_orbit_eV_per_atom": -0.827, "band_gap_with_spin_orbit_eV": 0.0, "states_at_fermi_level_with_spin_orbit_per_eV_per_atom": 0.34, "dimensions_of_bonding": 3, "is_polar": true, "nearest_neighbours_Å": {"Hf–Pd": 2.82, "Pd–Au": 2.83}, "neighbours": {"Hf": "5 Pd (4 at 2.82 and 1 at 2.95 Å), 5 Au (4 at 2.86 and 1 at 2.87 Å) and 4 Hf at 3.49 Å", "Pd": "5 Hf (4 at 2.82 and 1 at 2.95 Å) and 5 Au (1 at 2.83 and 4 at 2.89 Å)", "Au": "5 Pd (1 at 2.83 and 4 at 2.89 Å) and 5 Hf (4 at 2.86 and 1 at 2.87 Å)"}, "shortest_distances_of_other_pairs_Å": {"Pd–Pd": 3.49, "Au–Au": 3.49}, "lowest_mixture_of_other_formulas": [{"formula": "Hf2PdAu3", "space_group": "P4mm", "share_of_atoms": 0.5, "formation_energy_eV_per_atom": -0.725, "structure_is_from": "OQMD"}, {"formula": "Hf2Pd3Au", "space_group": "P4mm", "share_of_atoms": 0.5, "formation_energy_eV_per_atom": -0.825, "structure_is_from": "OQMD"}], "energy_above_that_mixture_meV_per_atom": -33}, "structure": {"cell": {"a": 3.486, "c": 8.656}, "sites": [["Hf", "2a", 0, 0, 0], ["Pd", "2a", 0, 0, 0.3412], ["Au", "2a", 0, 0, 0.668]], "relaxed_in": "r²SCAN", "before_relaxation": {"source": "a calculated one from the Open Quantum Materials Database", "space_group": "I4mm", "cell": {"a": 3.511, "c": 8.718}, "sites": [["Hf", "2a", 0, 0, 0], ["Pd", "2a", 0, 0, 0.342], ["Au", "2a", 0, 0, 0.6675]]}}, "notes_on_the_results": {"notes": ["The relaxed crystal is itself among the listed phases, one from OQMD.", "No lower state came from starting with parallel spins."]}, "run_times": {"relaxation_and_ground_state": ["The learned potential PET-MAD, first guess at the structure, which DFT may not use (3 atoms): 11 s on 4 vCPUs (AMD EPYC).", "Our DFT code, r²SCAN single point, 4 runs (3 atoms): from 7 s (576 k-points, light settings) to 10 s (576 k-points, spin-polarised, light settings) on 4 vCPUs (AMD EPYC), summing to 34 s.", "Our DFT code, r²SCAN relaxation (3 atoms, 864 k-points, 4 steps): 13 s on 4 vCPUs (AMD EPYC).", "Our DFT code, r²SCAN relaxation (3 atoms, 4,000 k-points, 5 steps): 15 s on 16 vCPUs (AMD EPYC).", "Our DFT code, r²SCAN single point with band energies (3 atoms, 864 k-points, bands at 348 k-points): 17 s on 4 vCPUs (AMD EPYC).", "Our DFT code, r²SCAN single point with density of states (3 atoms, 3,087 k-points): 19 s on 4 vCPUs (AMD EPYC).", "Our DFT code, r²SCAN+SOC single point with density of states (3 atoms, 3,087 k-points): 23 s on 16 vCPUs (AMD EPYC).", "Together these used 16 vCPU-minutes."]}}